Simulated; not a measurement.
{"formula": "CuMnNp2O8", "space_group": "P-1", "property": "Mössbauer parameters", "of": {"nucleus": "237Np"}, "method": {"name": "r²SCAN", "program": "dft", "known_error": "In our tests its isomer shifts missed 6 measured ones by 6 mm/s on average, of a range of 92."}, "notes": ["The parameters are for atoms at rest. They are calculated with harder PAW data than usual. Velocities are for the γ ray of 59.54 keV. They are calculated without the U, on the structure and in the magnetic order that r²SCAN+U gave. The coupling is eQVzz, for the ground level's tabulated quadrupole moment Q of +3886 mb (Stone, IAEA, INDC(NDS)-0833, 2021). A site's number counts its element's sites in the structure's order.", "The isomer shift is against NpAl₂, from the density at the nucleus by a straight line that is fitted to the measured shifts of 6 sites. So few sites, of which only one is in a metal, make the known error itself unsure. The one of Np(VI) was missed by 16 mm/s when it was left out of the fit. We haven't compared this nucleus's calculated couplings with measured ones.", "Spin–orbit coupling is left out, which can move the gradients at and beside Np. In our tests it moved some heavy elements' by next to nothing, and Bi's in Bi₂Se₃ by over half.", "The gradients are those of the magnetic state, whose order, uneven filling of the orbitals or slight distortion can give a site a gradient or an asymmetry that the structure's symmetry forbids.", "The remaining notes are on the crystal's structure and ground state.", "r²SCAN binds monovalent Cu in oxides too weakly against divalent Cu and the metal, by about 0.1 eV for each Cu atom in our test against measurement. So it makes Cu₂O unstable against CuO and Cu, though the real one is stable.", "The ground state's moments on neptunium are the spins alone, without the orbital moments that spin–orbit coupling brings. The real moments on neptunium, and their order, may be quite different, or they may vanish.", "r²SCAN+U can choose the wrong magnetic order, or give one to a crystal that really has none.", "With a U, an order of the d orbitals can distort a crystal far more than it really does."], "caution": "The crystal's structure or ground state is in some doubt; see the notes after the results.", "values": {"sites": {"Np1": {"isomer_shift_mm_per_s": -57, "quadrupole_coupling_mm_per_s": null}, "Np2": {"isomer_shift_mm_per_s": -29, "quadrupole_coupling_mm_per_s": null}}, "mean_isomer_shift_mm_per_s": -43}, "structure": {"cell": {"a": 4.641, "b": 7.093, "c": 9.101, "alpha": 86.22, "beta": 88.25, "gamma": 85.72}, "sites": [["Cu", "1a", 0, 0, 0], ["Cu", "1b", 0, 0, 0.5], ["Mn", "1c", 0, 0.5, 0], ["Mn", "1g", 0, 0.5, 0.5], ["Np", "2i", 0.494, 0.7517, 0.248], ["Np", "2i", 0.4938, 0.7522, 0.7491], ["O", "2i", 0.1925, 0.7736, 0.6046], ["O", "2i", 0.1998, 0.2852, 0.1066], ["O", "2i", 0.2147, 0.7697, 0.0857], ["O", "2i", 0.2215, 0.284, 0.5896], ["O", "2i", 0.2861, 0.5169, 0.349], ["O", "2i", 0.2877, 0.4876, 0.85], ["O", "2i", 0.2912, 0.9866, 0.3482], ["O", "2i", 0.2933, 0.0219, 0.849]], "relaxed_in": "r²SCAN+U (U = 1.7 eV on Mn and 1 eV on Np)", "starting_structure": "a calculated one from the Alexandria database"}, "ground_state": {"method": "r²SCAN+U", "program": "dft", "energy_above_hull_meV_per_atom": 63, "magnetic_order": "ferrimagnetic"}, "notes_on_the_results": {"notes": ["At Np1 the calculation gives a quadrupole coupling eQVzz of −93.27 mm/s, from Vzz = −47.7 along b and η = 0.78, with Vzz in 10²¹ V/m².", "At Np2 the calculation gives a quadrupole coupling eQVzz of −104.30 mm/s, from Vzz = −53.3 along b and η = 0.23, with Vzz in 10²¹ V/m².", "No quadrupole coupling is given as a value, since the f shell may be partly filled, and this calculation can't be relied on for which of its orbitals are filled.", "No hyperfine field is given, since at Np it usually comes mostly from the 5f electrons' orbital moment, which needs spin–orbit coupling.", "The remaining notes are on the crystal's structure and ground state.", "The crystal's relaxation began in space group Cmmm with 12 atoms in the primitive cell, and didn't keep that symmetry.", "Against the structure on which the magnetic orders were first compared, the lowest one's relaxation strains the crystal by up to 5.7% and shifts atoms by up to 0.27 Å.", "The electrons with a U may settle in several states, and this is the lowest that a search found in this cell.", "The crystal has moments on Cu, which has no U, and in our tests on such compounds the gap in r²SCAN+U was typically a third of HSE06's."]}, "run_times": {"this_property": ["r²SCAN single point, 2 runs (24 atoms, spin-polarised): 23 s (36 k-points) and 2.1 min (128 k-points) on 16 vCPUs.", "r²SCAN single point with electric field gradients (24 atoms, 128 k-points, spin-polarised, 800 eV cutoff): 11 min on 16 vCPUs (Intel Xeon).", "Together these used 3.5 vCPU-hours."]}}